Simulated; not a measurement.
{"formula": "Cs2GeF4", "space_group": "P2_1/m", "property": "spin–orbit splittings at the band edges", "method": {"name": "r²SCAN with spin–orbit coupling", "program": "dft", "known_error": "In our tests on 11 semiconductors with no atom heavier than tellurium, r²SCAN's split-off energies were typically 5% under the measured ones (in Carrier and Wei, arXiv:cond-mat/0403409), while its gaps are usually too narrow, and its spin splittings have had only one test against measurement (Sakano et al., arXiv:1205.3005)."}, "notes": ["The bands, and so the gap, were made self-consistent with spin–orbit coupling, with no atom moved.", "The crystal has an inversion, which with time reversal keeps every level twofold, so no band's spins are split.", "Coordinates of k are in the reciprocal axes of the conventional cell.", "The remaining notes are on the crystal's structure and ground state.", "The gap of a halide in r²SCAN is typically 25 to 35% too narrow, by our tests."], "caution": "The crystal's structure or ground state is in some doubt; see the notes after the results.", "structure": {"cell": {"a": 7.852, "b": 5.59, "c": 10.113, "beta": 109.06}, "sites": [["Cs", "2e", 0.2093, 0.25, 0.0896], ["Cs", "2e", 0.7805, 0.25, 0.5729], ["Ge", "2e", 0.3785, 0.25, 0.7421], ["F", "2e", 0.1794, 0.25, 0.5827], ["F", "2e", 0.8798, 0.25, 0.8674], ["F", "4f", 0.4853, 0.0152, 0.6726]], "relaxed_in": "r²SCAN", "starting_structure": "a calculated one from the Alexandria database"}, "values": {"r²SCAN_gap_without_the_coupling_eV": 5.13, "r²SCAN_gap_with_the_coupling_eV": 5.13, "valence_top_at": "near k = (0.5, 0.25, 0)", "conduction_bottom_at": "near k = (0, 0.46, 0.5)", "valence_spin_splitting_meV": 0, "valence_spin_splitting_coefficient_α_eV_Å": 0, "conduction_spin_splitting_meV": 0, "conduction_spin_splitting_coefficient_α_eV_Å": 0}, "ground_state": {"method": "r²SCAN", "program": "dft", "energy_above_hull_meV_per_atom": 102, "magnetic_order": "none"}, "notes_on_the_results": {"notes": ["Without the coupling, neither edge is a threefold level that lies clear of the other bands, so no split-off energy is given.", "The remaining notes are on the crystal's structure and ground state.", "The crystal's relaxation moved far from the starting structure."]}, "run_times": {"this_property": ["r²SCAN+SOC single point with band energies (14 atoms, 24 k-points, with a search for the band edges over many further k-points): 13 s on 16 vCPUs (Intel Xeon)."]}}